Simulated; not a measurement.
{"formula": "Ba3Fe2NbO9", "space_group": "P-3m1", "property": "band gap", "method": {"name": "HSE06, without phonons or spin–orbit coupling", "program": "dft", "known_error": "In our tests HSE06 and r²SCAN disagreed on which magnets are half-metals, as on Co₂MnSi and Co₂FeSi, and we have no test of one spin's gap against measurement."}, "notes": ["HSE06 exaggerates a metal's splitting of the spins, and can make a half-metal of one that really has no such gap, or no moments.", "The calculation keeps the crystal's symmetry, so it could miss a gap that needs orbitals or charges to order, or atoms to pair.", "The remaining notes are on the crystal's structure and ground state.", "r²SCAN+U can choose the wrong magnetic order, or give one to a crystal that really has none."], "caution": "The crystal's structure or ground state is in some doubt; see the notes after the results.", "structure": {"cell": {"a": 5.689, "c": 6.993}, "sites": [["Ba", "1a", 0, 0, 0], ["Ba", "2d", "1/3", "2/3", 0.3271], ["Fe", "2d", "1/3", "2/3", 0.8389], ["Nb", "1b", 0, 0, 0.5], ["O", "3e", 0.5, 0, 0], ["O", "6i", 0.1656, 0.8344, 0.665]], "relaxed_in": "r²SCAN+U (U = 2.5 eV on Fe)", "starting_structure": "a calculated one from the Alexandria database"}, "values": {"band_gap_eV": 0.0, "gap_of_one_spin_eV": 2.58, "sizes_of_the_largest_moments_within_atomic_spheres_μB": {"Fe": 3.87}}, "ground_state": {"method": "r²SCAN+U", "program": "dft", "energy_above_hull_meV_per_atom": 24, "band_gap_eV": 0.0, "magnetic_order": "ferromagnetic", "kind_of_order_is_decided_in_this_method": false}, "notes_on_the_results": {"notes": ["The valence and conduction bands overlap, by at least 0.43 eV.", "It is a half-metal in HSE06: the minority spin has a gap of 2.58 eV, with the Fermi level about 1.1 eV above the gap's lower edge.", "In r²SCAN+U it is a half-metal too.", "The remaining notes are on the crystal's structure and ground state.", "The magnetic order is undecided, since the lowest states are too close to rank with confidence.", "The Fe ions lie on a symmetry axis and, by a rough count from the net moment, may have their d level partly filled, and no run started from a Jahn–Teller distortion that alternates from ion to ion. So r²SCAN+U could have missed a gap that needs such a distortion, or an order of the orbitals or charges.", "The crystal comes out as a metal with its U, which suits insulators: a U favours moments, and an order of charges or orbitals that would open a gap can be missed."]}, "run_times": {"this_property": ["HSE06 single point with band energies, 2 runs (15 atoms, 100 k-points, bands at 7 k-points, spin-polarised): 5.5 to 6.0 min each on 16 vCPUs (AMD EPYC).", "PBEsol+U single point, 2 runs (15 atoms, 18 k-points, spin-polarised): 9 to 11 s each on 4 vCPUs (AMD EPYC).", "PBEsol+U search for the lowest filling of the orbitals (15 atoms, 18 k-points, spin-polarised, light settings): 25 s on 4 vCPUs (AMD EPYC).", "Together these used 3.1 vCPU-hours."]}}